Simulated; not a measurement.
{"material": "amorphous Sn₇₆Ga₁₆Hf₈ oxide", "family": "amorphous oxide semiconductors", "design": {"base": "Sn", "second": "Hf", "second_percent": 8, "third": "Ga", "third_percent": 16, "fourth": null, "fourth_percent": 0}, "nominal_atomic_percent": {"Ga": 5.48, "Hf": 2.74, "O": 65.75, "Sn": 26.03}, "method": "One cell of this glass, which learned potentials quenched from the melt and DFT then relaxed. One cell's values scatter about the glass's. Springs kept the hot anions from pairing. So fast a quench leaves more disorder than a real glass has, and the composition may really crystallise or unmix. VASP then calculated the cells in r²SCAN+rVV10 at one k-point, without spin. A cell counts as relaxed if no force is over 0.15 eV/Å. A learned potential proposes how the ions follow a strain or a field, and directions in which it slides are pinned. That can leave one cell's modulus a fifth too high. The moduli are Voigt's averages, an upper bound. Neighbours are counted within 1.32 times the cation's usual distance to its three nearest anions, and their means are over the cations. The mean bond length averages each kind of bond's median. The formation energy is from the elements' crystals and molecules, whose runs had their own cutoff and k-meshes, with no correction. The electrons' responses are plain r²SCAN's. ε∞ is from our DFT code, by perturbation theory on a 3×3×3 mesh, with the cells as VASP had relaxed them. The ions' part of κ is VASP's, with Born charges from a finite field at one k-point. The spectrum is VASP's, of independent electrons on a 3×3×3 mesh, with the empty bands raised by HSE06's shift. Tauc's line is fitted where α is 30,000 to 200,000 per cm, and no gap is given where it ends well below the cells' lowest transitions. The index is at 633 nm, from our DFT code's ε∞, with that spectrum's dispersion.", "check_against_measurements": {"summary": "Against measurements on dense films and bulk glasses of oxides and oxynitrides, this method's mean error, and its root-mean-square error in a change, were: density 1% low and 5% (45 cases); Young's modulus 18% low and 21% (29 cases); index 1% high and 3% (34 cases); dielectric constant κ 3% low and 37% (76 cases); Tauc gap 13% low and 23% (31 cases, and 1 with no value). Over amorphous materials of all sorts, they were 1% high and 2% for 50 bond lengths, and 1% high and 13% for 53 coordination numbers. No formation energy or thermal conductivity was compared. Those cases had ε∞ from VASP's finite field at one k-point, so the index and κ with our DFT code's ε∞ haven't been compared with measurements.", "properties": {"density": {"bar": "met", "least_change_taken_as_resolved": "12%"}, "Young's modulus": {"bar": "missed, with an error in a change of 21% (23% among films), against a bar of 11% and 64% for predicting no change", "least_change_taken_as_resolved": "26%"}, "refractive index": {"bar": "missed, with an error in a change of 4.1% among films, against a bar of 3.5% and 19% for predicting no change", "least_change_taken_as_resolved": "7%"}, "dielectric constant κ": {"bar": "missed, with an error in a change of 37% (45% among films), against a bar of 15% and 90% for predicting no change", "least_change_taken_as_resolved": "57%"}, "mean bond length": {"bar": "missed, with an error in a change of 2.7% among films, against a bar of 2% and 22% for predicting no change", "least_change_taken_as_resolved": "4%"}, "mean coordination number": {"bar": "missed, with an error in a change of 13% (15% among films), against a bar of 10% and 69% for predicting no change", "least_change_taken_as_resolved": "17%"}}}, "atoms_in_the_cell": {"Ga": 6, "Hf": 3, "O": 67, "Sn": 26}, "density_g_per_cm3": 6.778, "youngs_modulus_gpa": 124.239, "mean_coordination": 5.857, "mean_bond_length_angstrom": 2.05, "formation_energy_ev_per_atom": -1.957, "static_dielectric_constant": 14.894, "refractive_index": 2.13, "bulk_modulus_gpa": 132.048, "shear_modulus_gpa": 46.248, "electronic_dielectric_constant": 4.324, "hse06_gap_between_levels_at_gamma_ev": 2.031, "failures": [], "structure_from_the_learned_potential": {"cubic_cell_side_angstrom": 10.784, "positions_angstrom": {"Ga": [[9.013, 5.909, 6.069], [9.386, 6.149, 9.847], [3.439, 7.499, 1.173], [10.496, 10.297, 4.959], [8.509, 9.483, 9.946], [10.661, 3.895, 7.753]], "Hf": [[3.316, 10.611, 9.767], [9.68, 4.473, 1.606], [2.059, 5.521, 6.151]], "O": [[3.544, 3.892, 10.266], [3.757, 4.473, 7.337], [1.446, 2.175, 3.62], [1.614, 6.883, 4.798], [7.324, 1.942, 4.846], [10.664, 5.327, 0.039], [8.841, 10.25, 5.843], [8.157, 0.042, 2.539], [3.466, 2.941, 2.338], [5.418, 6.218, 3.531], [0.987, 3.577, 1.136], [2.792, 4.373, 4.542], [3.776, 8.969, 5.044], [4.336, 8.657, 2.544], [7.344, 2.577, 7.862], [7.882, 4.79, 2.826], [2.895, 5.762, 1.749], [6.342, 1.723, 1.817], [1.644, 10.634, 4.711], [8.938, 7.599, 7.038], [4.775, 7.386, 8.433], [10.198, 1.397, 5.291], [3.079, 1.907, 6.304], [0.592, 9.642, 6.658], [8.013, 0.575, 10.164], [6.383, 5.352, 8.93], [7.207, 7.74, 2.89], [2.011, 7.295, 7.485], [9.973, 2.074, 7.988], [6.534, 9.826, 4.511], [9.229, 6.778, 4.521], [10.248, 9.105, 3.578], [2.012, 7.002, 10.563], [7.258, 8.648, 8.753], [9.625, 10.009, 8.532], [9.146, 4.813, 8.539], [5.471, 4.466, 1.599], [5.25, 6.918, 0.593], [1.782, 1.156, 8.482], [9.99, 7.212, 1.737], [0.879, 3.727, 6.142], [10.647, 1.332, 0.372], [9.044, 3.927, 5.469], [4.039, 6.406, 5.948], [7.031, 5.311, 6.051], [1.812, 10.666, 1.911], [1.737, 8.15, 2.241], [9.578, 2.624, 2.601], [4.337, 1.452, 8.628], [6.112, 2.678, 10.127], [4.254, 0.668, 3.753], [6.043, 7.908, 6.165], [6.925, 0.183, 7.218], [8.663, 3.202, 0.218], [8.078, 5.651, 0.296], [5.213, 3.504, 4.275], [0.007, 5.899, 6.95], [1.394, 4.047, 8.846], [10.242, 7.709, 9.537], [5.406, 10.352, 9.823], [3.75, 8.902, 10.718], [7.442, 8.642, 0.46], [3.274, 1.382, 0.3], [9.822, 9.607, 0.646], [0.015, 4.911, 3.276], [3.399, 9.919, 7.729], [1.333, 9.874, 9.936]], "Sn": [[2.829, 9.744, 3.332], [8.628, 1.431, 1.148], [7.568, 3.896, 9.439], [6.352, 0.701, 3.526], [0.137, 7.03, 3.548], [10.67, 3.175, 4.397], [4.788, 2.75, 0.808], [10.753, 0.634, 9.306], [5.431, 5.721, 7.276], [0.667, 8.408, 0.455], [8.69, 8.872, 2.197], [5.704, 8.34, 10.051], [1.888, 4.983, 0.012], [4.051, 4.862, 3.065], [2.132, 0.202, 6.634], [6.337, 1.06, 8.914], [3.744, 8.162, 6.89], [6.682, 6.103, 1.76], [7.548, 9.062, 6.78], [3.36, 2.388, 4.396], [1.618, 1.793, 1.59], [3.102, 2.976, 8.437], [8.523, 1.418, 6.522], [0.083, 7.945, 7.614], [5.531, 8.142, 4.152], [7.165, 3.973, 4.531]]}}, "structure_relaxed_by_dft": {"cubic_cell_side_angstrom": 10.779, "positions_angstrom": {"Ga": [[8.992, 5.891, 6.093], [9.374, 6.158, 9.823], [3.438, 7.496, 1.171], [10.49, 10.287, 4.952], [8.513, 9.47, 9.948], [10.651, 3.885, 7.748]], "Hf": [[3.312, 10.62, 9.753], [9.678, 4.497, 1.594], [2.057, 5.511, 6.157]], "O": [[3.55, 3.893, 10.254], [3.765, 4.474, 7.331], [1.447, 2.177, 3.618], [1.608, 6.887, 4.806], [7.318, 1.934, 4.846], [10.665, 5.337, 0.02], [8.832, 10.237, 5.829], [8.149, 0.036, 2.542], [3.462, 2.935, 2.335], [5.409, 6.211, 3.53], [0.98, 3.582, 1.12], [2.792, 4.376, 4.548], [3.777, 8.963, 5.044], [4.349, 8.658, 2.539], [7.345, 2.576, 7.854], [7.879, 4.788, 2.816], [2.887, 5.751, 1.744], [6.344, 1.731, 1.822], [1.643, 10.621, 4.705], [8.93, 7.589, 7.055], [4.773, 7.391, 8.428], [10.202, 1.394, 5.297], [3.077, 1.91, 6.298], [0.594, 9.634, 6.662], [8.009, 0.573, 10.173], [6.382, 5.352, 8.92], [7.204, 7.725, 2.902], [2.009, 7.288, 7.489], [9.97, 2.071, 7.99], [6.52, 9.817, 4.512], [9.223, 6.773, 4.544], [10.24, 9.087, 3.573], [2.01, 7.0, 10.544], [7.25, 8.643, 8.753], [9.613, 10.021, 8.521], [9.132, 4.818, 8.512], [5.468, 4.463, 1.598], [5.247, 6.907, 0.581], [1.784, 1.164, 8.485], [9.977, 7.179, 1.741], [0.884, 3.719, 6.135], [10.639, 1.322, 0.384], [9.038, 3.909, 5.479], [4.026, 6.41, 5.943], [7.023, 5.295, 6.051], [1.825, 10.664, 1.911], [1.743, 8.148, 2.237], [9.572, 2.634, 2.602], [4.343, 1.452, 8.618], [6.118, 2.674, 10.125], [4.253, 0.666, 3.749], [6.058, 7.879, 6.156], [6.916, 0.177, 7.216], [8.672, 3.208, 0.217], [8.074, 5.645, 0.291], [5.215, 3.497, 4.276], [0.019, 5.891, 6.953], [1.404, 4.059, 8.826], [10.229, 7.729, 9.536], [5.397, 10.359, 9.829], [3.747, 8.903, 10.702], [7.435, 8.624, 0.472], [3.263, 1.391, 0.292], [9.821, 9.597, 0.662], [0.019, 4.905, 3.268], [3.388, 9.926, 7.716], [1.333, 9.873, 9.93]], "Sn": [[2.835, 9.738, 3.329], [8.623, 1.436, 1.158], [7.565, 3.895, 9.435], [6.347, 0.699, 3.527], [0.128, 7.016, 3.558], [10.665, 3.175, 4.393], [4.787, 2.752, 0.805], [10.745, 0.639, 9.308], [5.429, 5.738, 7.269], [0.673, 8.407, 0.455], [8.681, 8.86, 2.204], [5.696, 8.347, 10.051], [1.891, 4.982, 10.774], [4.044, 4.857, 3.063], [2.117, 0.215, 6.627], [6.343, 1.06, 8.91], [3.73, 8.164, 6.891], [6.675, 6.101, 1.753], [7.543, 9.055, 6.778], [3.359, 2.39, 4.391], [1.615, 1.797, 1.59], [3.107, 2.977, 8.425], [8.52, 1.415, 6.517], [0.082, 7.934, 7.608], [5.528, 8.129, 4.153], [7.167, 3.967, 4.523]]}}, "run_times": ["r²SCAN response to a field in our DFT code, 4 runs (97 to 102 atoms): 33 to 37 s each on one H100."]}